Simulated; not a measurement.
{"formula": "Y3BiO7", "space_group": "P-1", "property": "point defect", "of": {"defect": "interstitial Y"}, "method": {"name": "r²SCAN supercell at one k-point, searched from several starting structures in PBEsol, corrected for its size, and set against HSE06's band edges", "program": "VASP 6.6.1, with our DFT code for the band edges and the permittivity, and pydefect 0.10.1 for the correction"}, "notes": ["Charges from +3 to +1 were calculated, in a supercell of 66 atoms whose images lie 9.9 Å apart. There, at one mean-value k-point, away from Γ, VASP relaxed eight defect structures with PBEsol, and then, with r²SCAN, the best at each charge that the defect held. A relaxation stops, often at its first step in the second functional, once it is predicted to gain under 4 meV more in the first or 8 meV in the second, and that gain is counted. One that runs out of steps may have up to 50 meV left. The size correction (after Kumagai and Oba) uses a static permittivity of 15 to 21 by axis.", "The remaining notes are on the crystal's structure and ground state.", "The gap in r²SCAN is typically 20 to 30% too narrow, by our tests."], "caution": "Some of these results are doubtful; see the notes after them.", "structure": {"cell": {"a": 6.497, "b": 6.488, "c": 7.643, "alpha": 73.1, "beta": 89.69, "gamma": 81.3}, "sites": [["Y", "2i", 0.2651, 0.4768, 0.3869], ["Y", "2i", 0.271, 0.4629, 0.8827], ["Y", "2i", 0.462, 0.9944, 0.2516], ["Bi", "1a", 0, 0, 0], ["Bi", "1b", 0, 0, 0.5], ["O", "2i", 0.0672, 0.6517, 0.6206], ["O", "2i", 0.0741, 0.6708, 0.0366], ["O", "2i", 0.1209, 0.9013, 0.2754], ["O", "2i", 0.2964, 0.0712, 0.5145], ["O", "2i", 0.2996, 0.0759, 0.9517], ["O", "2i", 0.4436, 0.3515, 0.1671], ["O", "2i", 0.4545, 0.3624, 0.6555]], "relaxed_in": "r²SCAN", "starting_structure": "a guess, made by putting other elements into another crystal's structure, and relaxing or resizing it with learned potentials"}, "values": {"host_band_gap_eV": 3.05, "stable_charges": [3, 1], "further_charges_may_be_stable": true, "transition_levels": [{"charges": "+3/+1", "above_valence_band_eV": 1.55, "below_conduction_band_eV": 1.5}], "formation_energy_with_fermi_level_at_valence_band_top_eV": {"+3": -0.05, "+2": 1.77, "+1": 3.05}, "formation_energy_with_fermi_level_in_mid_gap_eV": 4.52, "growth_for_these_energies": {"chemical_potentials_from_elements_at_0_K_eV": {"Y": -8.75}, "in_equilibrium_with": ["solid Y₂O₃ from the Materials Project", "solid Y₃Bi₅O₁₂ (structure by analogy)"]}, "capture_of_a_carrier": {"charge_before": 2, "captures": "electron", "zero_phonon_line_eV": 1.77, "relaxation_energy_eV": 1.08, "mean_phonon_energy_meV": null, "huang_rhys_factor": null, "classical_barrier_to_nonradiative_capture_eV": null, "emission_peak_if_radiative_eV": 0.69, "emission_width_at_300_K_eV": 0.63}}, "ground_state": {"method": "r²SCAN", "program": "our DFT code", "energy_above_hull_meV_per_atom": 0, "magnetic_order": "none"}, "notes_on_the_results": {"notes": ["Aligned by the mean electrostatic potential, HSE06's valence-band top lies 0.74 eV below r²SCAN's, and its conduction-band bottom 0.25 eV above r²SCAN's, whose gap is 2.05 eV with the supercell's settings. These values leave out spin–orbit coupling, which widens the ground state's gap by 0.04 eV. Unless it is said below, a deep level stays put while those edges move, so its depth changes by that edge's shift.", "The level (+3/+1) takes more than one electron at once (negative U), and there the charge +2 lies 0.27 eV higher. It isn't known whether the defect can turn negative.", "At a charge of +3, it has 6 O at 2.16 to 2.42 Å. At a charge of +1, it has 5 O at 2.11 to 2.37 Å, and one Bi atom has moved 1.3 Å away from it.", "By these energies the crystal can't form from O₂ at 1000 K and 1 bar (−1.10 eV for O), so the growth that needs the least of that gas is taken, whether or not it is the best. From its element at 0 K, whatever else that would form, it costs 8.75 eV less.", "At a charge of +2 the defect can capture an electron from the conduction-band bottom, which frees 1.77 eV. The atoms then rearrange, by 26.8 amu^½ Å in mass-weighted distance, and give 1.08 eV to phonons, so the emission peaks at 0.69 eV. Of that relaxation, 0.35 eV is the correction for the cell's size, mostly for the ions' polarisation beyond it. The motion and its forces are only those within the cell. An atom moves by 1.5 Å or more, so that distance is too long if a like site lies nearer. By the forces that set off that motion, the phonons' mean energy is 48 meV, and so the Huang–Rhys factor is 22. That makes the band 0.54 eV wide at half its height in the cold, and 0.63 eV at 300 K. The two states' parabolas cross 0.11 eV up, which is the classical barrier to capture without light. Any error in HSE06's gap passes into these energies. This capture is at the level (+2/+1), 1.28 eV above the valence-band top and 1.77 eV below the conduction-band bottom. That isn't among the levels above, since the state at a charge of +2 misses being stable by 0.27 eV where it comes nearest. In that state, with one unpaired electron and 86% of the atoms' spin on one Bi and six O, it has 6 O at 2.17 to 2.32 Å. One pair of parabolas doesn't describe so long a move, so the phonons' energy, the Huang–Rhys factor and the barrier can't be trusted. The electron is taken from its band's edge, though by this method it first traps itself in this crystal, by 0.64 eV, which would lower the zero-phonon line by as much. In our tests in GaN, this method's emission peaks were 0.15 to 0.9 eV too low.", "These further numbers aren't settled. With a calculated band mass of 0.78 free-electron masses, a hydrogen-like model would bind the electron at a charge of 0 by roughly 0.035 eV.", "No charge more negative than +1 was calculated. The defect may rearrange again to take more carriers, so which of those are stable isn't known.", "These numbers aren't settled, and are only for information. With the Fermi level at the valence-band top, the formation energy came out at 6.06 eV or less at a charge of 0. A bound isn't a run's energy, but that of the next charge with a weakly bound carrier added.", "With the Fermi level less than 0.02 eV above the valence-band top its energy is below zero, so it would form until it had pushed the Fermi level back.", "The size correction reaches 1.6 eV, so the energy at a charge of +3 is less sure. Each charge's spin was chosen at a k-point that splits degenerate levels, and in PBEsol unless another came close there, so a higher one may be the true one. Only its likeliest places were calculated, so a lower one may have been missed. Only the nearest neighbours are listed, so longer bonds may be left out. Where Y has a partly filled d shell, its levels are less sure, since r²SCAN misplaces such a shell. In such a compound of Bi, HSE06's gap may be too wide as well as too narrow, and the levels' depths err with it. The edges' error also passes into the formation energies of charged states, and of those with a shallow or localised carrier.", "The remaining notes are on the crystal's structure and ground state.", "Learned potentials relaxed some other structures of this formula and put them higher, and DFT didn't calculate them, so one may still be lower."], "on_the_method": {"known_error": "This sort of defect wasn't checked systematically, but donors' levels deeper than 0.1 eV were 0.4 eV from measured ones on average, and anion vacancies' 0.6 eV; formation energies were 0.5 eV off for Schottky and Frenkel pairs, nearly all in halides, and a like calculation of neutral oxygen vacancies was 0.8 eV off."}}, "run_times": {"this_property": ["Our DFT code, r²SCAN single point (22 atoms, 36 k-points): 11 s on 4 vCPUs (AMD EPYC).", "Our DFT code, HSE06 single point with band energies (22 atoms, 36 k-points, bands at 1 k-point): 3.3 min on 16 vCPUs (AMD EPYC).", "Our DFT code, r²SCAN single point with band energies (22 atoms, 75 k-points, bands at 4 k-points): 8 s on 16 vCPUs (AMD EPYC).", "Our DFT code, r²SCAN DFPT Γ-point phonons, permittivity and Born charges with their ground state (22 atoms, 60 k-points, further k-points of its own for the field's response): 93 s on 16 vCPUs (AMD EPYC).", "pydefect, finite-size charge corrections, 13 runs: 2 to 3 s each on 4 vCPUs, summing to 30 s.", "Its runs, timed or not, include those on the perfect crystal, and any on an element, but not those behind its hull of competing phases."]}}